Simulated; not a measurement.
{"formula": "NdPO4", "space_group": "P2_1/c", "property": "refractive index and optical absorption", "method": {"name": "r²SCAN by independent particles, moved to HSE06's gap, without excitons, local fields, phonons or spin–orbit coupling", "program": "our DFT code"}, "notes": ["The 4f electrons of Nd are held in the core, so every transition from or to them is missing, and the real crystal can absorb light below these onsets.", "The onsets share the error of HSE06's gap. In our tests on 19 crystals other than halides to which it gave over 6 eV, HSE06 missed the measured gap, mostly an edge of absorption, by 0.65 eV on average, and was usually too narrow.", "The remaining notes are on the crystal's structure and ground state.", "Nd is calculated as trivalent, with its 4f electrons held in the core, so their moment and levels are left out. Its PAW file is pslibrary's, regenerated with an added f projector that was set by agreement with VASP.", "The gap in r²SCAN is usually too narrow, but the 4f levels that are left out, above all Pr's and Tb's, can really lie inside a wide gap, and make the real one narrower still."], "caution": "The crystal's structure or ground state is in some doubt; see the notes after the results.", "values": {"refractive_index_at_long_wavelengths": 1.78, "electronic_permittivity": 3.17, "refractive_index_at_589_nm": 1.8, "refractive_index_at_589_nm_by_polarisation": {"along b": 1.78, "nearly perpendicular to the ab plane": 1.79, "at 4° from a": 1.83}, "birefringence_at_long_wavelengths": 0.051, "birefringence_at_589_nm": 0.054, "abbe_number": 66, "onset_of_direct_absorption_at_1_per_μm_eV": 7.7, "onset_above_band_gap_eV": 0.21, "onset_of_direct_absorption_at_10_per_μm_eV": 7.96, "direct_absorption_at_589_nm_per_μm": 0, "efficiency_of_an_ideal_solar_cell_0.5_μm_thick_by_direct_absorption_percent": 0.0}, "measured": ["Measured: refractive index 1.86 (monazite, at 589 nm, greatest principal value, natural mineral).", "Measured: refractive index 1.795 (monazite, at 589 nm, middle principal value, natural mineral).", "Measured: refractive index 1.793 (monazite, at 589 nm, least principal value, natural mineral)."], "structure": {"cell": {"a": 6.413, "b": 6.984, "c": 8.152, "beta": 126.19}, "sites": [["Nd", "4e", 0.183, 0.1575, 0.2822], ["P", "4e", 0.3097, 0.6622, 0.1969], ["O", "4e", 0.1179, 0.6674, 0.6185], ["O", "4e", 0.1913, 0.5051, 0.2506], ["O", "4e", 0.3359, 0.6044, 0.0275], ["O", "4e", 0.4132, 0.2122, 0.1248]], "relaxed_in": "r²SCAN", "starting_structure": "a measured one from the Crystallography Open Database"}, "ground_state": {"method": "r²SCAN", "program": "our DFT code", "energy_above_hull_meV_per_atom": 0, "magnetic_order_without_4f_moments": "none"}, "notes_on_the_results": {"notes": ["Every transition is moved up by 1.14 eV, which makes the least direct gap 7.54 eV, as in HSE06. The band gap in HSE06 is 7.48 eV, and without phonons nothing is absorbed between the two.", "The transition across r²SCAN's least direct gap, at Γ, is weak: its Kane energy 2|p|²/m is 0.16 eV, as a mean over polarisations. The first transition at that point whose mean Kane energy is 1 eV or more lies 1.00 eV higher.", "The polarisations' onsets lie close together: their spread, from where one reaches 1 per μm to where all do, is 0.06 eV.", "Up to 15 eV, the mean ε₂, smoothed, has peaks of 4.7 at 10.3 eV and 3.2 at 12.8 eV.", "The remaining notes are on the crystal's structure and ground state.", "Only estimates put some other structures of this formula higher, so one may still be lower. They rest partly on a stored DFT result in VASP's r²SCAN+D3, shifted by a fit to the scale of our DFT code's r²SCAN, and partly on a structure that a learned potential relaxed, and DFT didn't."], "on_the_method": {"known_error": "We have no test with 4f electrons held in the core, and in our tests on 54 other crystals with direct gaps over 1.2 eV, it missed the refractive index measured below the gap by 3% on average."}}, "run_times": {"this_property": ["Our DFT code, HSE06 single point with band energies (24 atoms, 3×3×3 k-mesh, bands at 9 k-points): 3.1 min on 16 vCPUs (AMD EPYC).", "Our DFT code, r²SCAN single point with independent-particle optics, 2 runs (24 atoms, 60 k-points): 44 s (1 k-point for the optics, 67 empty bands) and 16 min (91 empty bands) on 4 vCPUs (AMD EPYC).", "Together these used 1.9 vCPU-hours."]}}